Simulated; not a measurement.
{"formula": "K2MnCr2Se6", "space_group": "C2/m", "property": "refractive index and optical absorption", "method": {"name": "r²SCAN+rVV10 by independent particles, moved to HSE06's gap, without excitons, local fields, phonons or spin–orbit coupling", "program": "dft", "known_error": "We have no test on magnets, and in our tests on 54 other crystals with direct gaps over 1.2 eV, it missed the refractive index measured below the gap by 3% on average."}, "notes": ["In a magnet one shift for all transitions is crude, and those within an ion's own shell, which colour many such crystals, are missing.", "HSE06 can open a false gap in a magnetic chalcogenide, pnictide or intermetallic compound of V, Cr, Fe, Co or Ni that is really a metal, or make a real gap far too wide: in one of our tests three times the measured one.", "The onsets share the error of HSE06's gap. In our tests on 44 magnetic insulators of 3d metals, HSE06 missed the measured gap, mostly an edge of absorption, by 0.7 eV on average, and was usually too wide.", "Coordinates of k are in the reciprocal axes of the conventional cell.", "The remaining notes are on the crystal's structure and ground state.", "Without a U, the gap in r²SCAN+rVV10 of a compound with moments on an open d shell can be several times too narrow.", "r²SCAN+rVV10 can choose the wrong magnetic order, or give one to a crystal that really has none."], "caution": "Some of these results are doubtful; see the notes after them.", "structure": {"cell": {"a": 6.406, "b": 11.087, "c": 7.879, "beta": 105.93}, "sites": [["K", "4g", 0, 0.1678, 0], ["Mn", "2c", 0, 0, 0.5], ["Cr", "4h", 0, 0.3324, 0.5], ["Se", "4i", 0.2708, 0, 0.3201], ["Se", "8j", 0.2265, 0.1633, 0.6796]], "relaxed_in": "r²SCAN+rVV10", "starting_structure": "a calculated one from the Alexandria database"}, "values": {"refractive_index_at_long_wavelengths": 3.14, "electronic_permittivity": 9.88, "refractive_index_at_589_nm": 3.09, "refractive_index_at_589_nm_by_polarisation": {"nearly perpendicular to the ab plane": 2.82, "at 6° from a": 3.18, "along b": 3.3}, "birefringence_at_long_wavelengths": 0.668, "birefringence_at_589_nm": 0.484, "abbe_number": null, "onset_of_direct_absorption_at_1_per_μm_eV": 0.83, "onset_above_band_gap_eV": 0.29, "onset_of_direct_absorption_at_10_per_μm_eV": 1.47, "direct_absorption_at_589_nm_per_μm": 14, "efficiency_of_an_ideal_solar_cell_0.5_μm_thick_by_direct_absorption_percent": 13.3}, "ground_state": {"method": "r²SCAN+rVV10", "program": "dft", "energy_above_hull_meV_per_atom": 0, "magnetic_order": "ferromagnetic", "kind_of_order_is_decided_in_this_method": false}, "notes_on_the_results": {"notes": ["Every transition is moved up by 0.12 eV, which makes the least direct gap 0.73 eV, as in HSE06. The band gap in HSE06 is 0.53 eV, and without phonons nothing is absorbed between the two.", "The transition across r²SCAN+rVV10's least direct gap, at the zone-boundary point k = (0, 0, 0.5), is forbidden or nearly so: its Kane energy 2|p|²/m is under 0.01 eV. The first transition at that point whose mean Kane energy is 1 eV or more lies 1.02 eV higher.", "The polarisations' onsets lie close together: their spread, from where one reaches 1 per μm to where all do, is 0.06 eV.", "Up to 8 eV, the mean ε₂, smoothed by 0.1 eV, has peaks of 6.4 at 1.8 eV, 8.6 at 2.5 eV and 7.0 at 4.2 eV.", "Light of 589 nm lies above the direct gap, so the index there is the real part of a complex one, which we haven't tested and which can change fast with the wavelength. The mean index rises by 0.0853 from 656 to 486 nm, for an Abbe number of 24.7, which doesn't count, since the crystal absorbs at or near those wavelengths.", "Sunlight (AM1.5G) offers 65.6 mA/cm² above the band gap of 0.53 eV, of which a film 500 nm thick on a mirror, with no reflection at its front, absorbs 54.3 by direct transitions. With only the radiative loss of a perfect absorber with that gap, a film's efficiency would be 13.3%.", "The remaining notes are on the crystal's structure and ground state.", "The magnetic order is undecided, since the lowest states are too close to rank with confidence.", "The gap depends on the order: in r²SCAN+rVV10 and on the same k-points, another state, with opposed spins and no net moment, has a gap that is 0.13 eV wider."]}, "run_times": {"this_property": ["HSE06 single point with band energies, 2 runs (11 atoms, 30 k-points, bands at 6 k-points, spin-polarised): 54 s to 1.9 min each on 16 vCPUs (Intel Xeon).", "PBEsol+U single point, 6 runs (11 atoms, 12 k-points, spin-polarised): 8 to 17 s each on 4 vCPUs (Intel Xeon), summing to 73 s.", "PBEsol+U search for the lowest filling of the orbitals (11 atoms, 12 k-points, spin-polarised, light settings): 25 s on 4 vCPUs (Intel Xeon).", "r²SCAN+rVV10 single point with independent-particle optics (11 atoms, 192 k-points, 148 bands, k·p interpolation between the k-points, spin-polarised): 78 s on 16 vCPUs (Intel Xeon).", "r²SCAN+rVV10 single point with independent-particle optics (11 atoms, 192 k-points, 1 k-point for the optics, 32 empty bands, spin-polarised): 60 s on 16 vCPUs (AMD EPYC).", "Together these used 87 vCPU-minutes."]}}